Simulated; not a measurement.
{"material": "amorphous Hf₅₁Ba₁₇Al₁₆Ta₁₆ oxide", "family": "amorphous high-κ oxides", "design": {"base": "Hf", "second": "Ba", "second_percent": 17, "third": "Al", "third_percent": 16, "fourth": "Ta", "fourth_percent": 16, "nitrogen": 0}, "nominal_atomic_percent": {"Al": 5.65, "Ba": 6.01, "Hf": 18.02, "O": 64.66, "Ta": 5.65}, "method": "One cell of this glass, which learned potentials quenched from the melt and DFT then relaxed. One cell's values scatter about the glass's. Springs kept the hot anions from pairing. So fast a quench leaves more disorder than a real glass has, and the composition may really crystallise or unmix. VASP then calculated the cells in r²SCAN+rVV10 at one k-point, without spin. A cell counts as relaxed if no force is over 0.15 eV/Å. A learned potential proposes how the ions follow a strain or a field, and directions in which it slides are pinned. That can leave one cell's modulus a fifth too high. The moduli are Voigt's averages, an upper bound. Neighbours are counted within 1.32 times the cation's usual distance to its three nearest anions, and their means are over the cations. The mean bond length averages each kind of bond's median. The formation energy is from the elements' crystals and molecules, whose runs had their own cutoff and k-meshes, with no correction. The electrons' responses are plain r²SCAN's. The spectrum is of independent electrons on a finer mesh, with the empty bands raised by HSE06's shift. Tauc's line is fitted where α is 30,000 to 200,000 per cm, and no gap is given where it ends well below the cells' lowest transitions. The index is at 633 nm, from ε∞ in a finite field, with that spectrum's dispersion.", "check_against_measurements": {"summary": "Against measurements on dense films and bulk glasses of oxides and oxynitrides, this method's mean error, and its root-mean-square error in a change, were: density 1% low and 5% (45 cases); Young's modulus 18% low and 21% (29 cases); index 1% high and 3% (34 cases); dielectric constant κ 3% low and 37% (76 cases); Tauc gap 13% low and 23% (31 cases, and 1 with no value). Over amorphous materials of all sorts, they were 1% high and 2% for 50 bond lengths, and 1% high and 13% for 53 coordination numbers. No formation energy or thermal conductivity was compared.", "properties": {"density": {"bar": "met", "least_change_taken_as_resolved": "12%"}, "Young's modulus": {"bar": "missed, with an error in a change of 21% (23% among films), against a bar of 11% and 64% for predicting no change", "least_change_taken_as_resolved": "26%"}, "refractive index": {"bar": "missed, with an error in a change of 4.1% among films, against a bar of 3.5% and 19% for predicting no change", "least_change_taken_as_resolved": "7%"}, "dielectric constant κ": {"bar": "missed, with an error in a change of 37% (45% among films), against a bar of 15% and 90% for predicting no change", "least_change_taken_as_resolved": "57%"}, "Tauc gap": {"bar": "missed, with an error in a change of 23%, against a bar of 9% and 39% for predicting no change", "least_change_taken_as_resolved": "26%"}, "mean bond length": {"bar": "missed, with an error in a change of 2.7% among films, against a bar of 2% and 22% for predicting no change", "least_change_taken_as_resolved": "4%"}, "mean coordination number": {"bar": "missed, with an error in a change of 13% (15% among films), against a bar of 10% and 69% for predicting no change", "least_change_taken_as_resolved": "17%"}}}, "atoms_in_the_cell": {"Al": 6, "Ba": 6, "Hf": 18, "O": 66, "Ta": 6}, "density_g_per_cm3": 7.512, "youngs_modulus_gpa": 105.434, "mean_coordination": 6.028, "mean_bond_length_angstrom": 2.175, "formation_energy_ev_per_atom": -3.481, "static_dielectric_constant": 16.872, "refractive_index": 1.973, "tauc_gap_ev": 5.069, "bulk_modulus_gpa": 95.544, "shear_modulus_gpa": 40.056, "electronic_dielectric_constant": 3.784, "hse06_gap_between_levels_at_gamma_ev": 5.061, "failures": [], "structure_from_the_learned_potential": {"cubic_cell_side_angstrom": 11.232, "positions_angstrom": {"Al": [[8.933, 7.777, 0.411], [8.833, 5.501, 9.875], [0.344, 5.805, 9.494], [1.949, 6.579, 0.823], [8.826, 2.875, 6.625], [4.756, 4.965, 1.572]], "Ba": [[7.062, 9.162, 4.483], [4.079, 5.965, 8.88], [5.271, 8.242, 0.499], [3.078, 10.199, 2.879], [11.022, 7.396, 3.487], [1.555, 2.035, 1.059]], "Hf": [[7.345, 8.264, 8.532], [1.672, 3.524, 7.593], [2.561, 1.139, 5.483], [1.699, 7.187, 6.425], [6.495, 3.377, 11.071], [4.785, 2.856, 3.734], [10.061, 2.481, 9.695], [10.625, 8.909, 8.684], [7.549, 0.194, 7.911], [1.674, 0.22, 9.001], [9.468, 6.297, 6.693], [9.898, 10.804, 2.426], [4.09, 6.705, 3.686], [4.488, 9.687, 7.454], [0.331, 9.389, 0.452], [4.651, 0.429, 10.238], [7.712, 5.393, 3.018], [10.358, 4.649, 1.45]], "O": [[6.598, 9.674, 7.048], [9.954, 8.796, 1.695], [5.17, 6.553, 5.395], [3.591, 3.318, 8.206], [0.274, 1.21, 9.918], [4.378, 2.388, 5.794], [3.553, 6.313, 1.482], [3.214, 8.163, 7.151], [0.636, 10.841, 1.891], [7.291, 2.103, 7.121], [3.556, 10.39, 9.042], [7.829, 3.617, 1.775], [9.807, 5.558, 8.436], [2.876, 1.314, 10.228], [10.137, 2.756, 7.742], [10.324, 8.173, 10.546], [9.855, 10.91, 0.25], [5.819, 4.368, 7.285], [5.323, 0.612, 7.75], [7.31, 6.665, 7.302], [9.028, 11.148, 6.514], [1.833, 6.321, 10.349], [7.68, 9.062, 0.286], [2.328, 7.141, 4.472], [7.855, 10.944, 1.959], [9.253, 8.248, 7.261], [10.468, 3.0, 0.403], [0.743, 0.244, 5.001], [6.415, 1.531, 3.648], [1.988, 1.43, 7.407], [3.221, 1.585, 3.572], [2.215, 5.392, 7.127], [9.706, 4.893, 3.434], [5.958, 6.076, 2.369], [0.68, 4.052, 9.202], [7.94, 6.587, 4.7], [0.371, 3.35, 2.914], [6.492, 10.739, 9.737], [4.84, 8.469, 3.206], [8.41, 4.574, 6.323], [1.689, 8.27, 1.328], [10.319, 5.583, 10.826], [5.556, 2.355, 9.641], [9.713, 2.616, 5.117], [5.386, 5.016, 11.095], [0.757, 5.676, 1.709], [8.686, 9.807, 9.131], [5.188, 3.164, 1.644], [0.283, 8.651, 5.779], [7.952, 6.987, 10.109], [4.463, 10.746, 0.686], [6.498, 4.235, 4.393], [0.161, 10.514, 7.658], [9.42, 1.497, 2.824], [8.568, 1.077, 9.524], [8.157, 3.915, 10.088], [3.579, 10.704, 5.849], [1.018, 9.706, 9.866], [0.414, 7.205, 8.16], [11.055, 5.613, 5.592], [1.32, 3.14, 5.566], [7.089, 1.397, 0.441], [3.967, 4.627, 3.327], [9.69, 9.882, 4.199], [5.402, 8.243, 8.882], [8.768, 6.357, 1.535]], "Ta": [[8.022, 10.88, 11.007], [10.693, 10.401, 5.827], [6.601, 5.439, 5.931], [11.003, 3.798, 4.58], [5.194, 2.537, 7.581], [7.66, 1.712, 2.308]]}}, "structure_relaxed_by_dft": {"cubic_cell_side_angstrom": 11.191, "positions_angstrom": {"Al": [[8.902, 7.755, 0.411], [8.776, 5.489, 9.822], [0.307, 5.796, 9.465], [1.926, 6.552, 0.829], [8.837, 2.873, 6.609], [4.734, 4.918, 1.576]], "Ba": [[7.028, 9.184, 4.441], [4.028, 5.939, 8.841], [5.247, 8.157, 0.472], [3.056, 10.138, 2.905], [10.967, 7.365, 3.461], [1.605, 2.075, 1.053]], "Hf": [[7.318, 8.261, 8.502], [1.585, 3.478, 7.582], [2.551, 1.148, 5.456], [1.68, 7.132, 6.386], [6.489, 3.376, 11.029], [4.778, 2.825, 3.751], [10.054, 2.5, 9.655], [10.591, 8.893, 8.657], [7.519, 0.216, 7.872], [1.685, 0.205, 8.967], [9.454, 6.312, 6.663], [9.873, 10.798, 2.415], [4.081, 6.666, 3.669], [4.477, 9.639, 7.419], [0.336, 9.361, 0.455], [4.649, 0.419, 10.216], [7.679, 5.379, 3.024], [10.287, 4.604, 1.449]], "O": [[6.575, 9.633, 7.01], [9.915, 8.785, 1.68], [5.146, 6.514, 5.387], [3.538, 3.291, 8.181], [0.288, 1.21, 9.876], [4.353, 2.387, 5.776], [3.524, 6.258, 1.481], [3.19, 8.121, 7.116], [0.643, 10.824, 1.877], [7.294, 2.121, 7.115], [3.553, 10.352, 9.004], [7.828, 3.626, 1.738], [9.779, 5.547, 8.41], [2.882, 1.308, 10.196], [10.22, 2.776, 7.671], [10.302, 8.121, 10.505], [9.833, 10.879, 0.235], [5.792, 4.366, 7.296], [5.307, 0.609, 7.697], [7.306, 6.639, 7.304], [8.997, 11.126, 6.486], [1.799, 6.315, 10.311], [7.646, 9.034, 0.286], [2.314, 7.116, 4.439], [7.827, 10.914, 1.941], [9.207, 8.259, 7.224], [10.413, 2.952, 0.408], [0.745, 0.232, 4.958], [6.375, 1.48, 3.664], [1.974, 1.413, 7.377], [3.203, 1.58, 3.544], [2.164, 5.338, 7.114], [9.657, 4.879, 3.439], [5.924, 6.044, 2.366], [0.66, 4.035, 9.235], [7.926, 6.577, 4.709], [0.352, 3.332, 2.886], [6.474, 10.689, 9.672], [4.838, 8.426, 3.185], [8.411, 4.566, 6.319], [1.683, 8.238, 1.348], [10.241, 5.549, 10.803], [5.541, 2.344, 9.603], [9.677, 2.581, 5.089], [5.353, 4.994, 11.054], [0.73, 5.649, 1.702], [8.674, 9.784, 9.107], [5.218, 3.126, 1.651], [0.266, 8.596, 5.751], [7.908, 6.972, 10.079], [4.472, 10.686, 0.7], [6.499, 4.205, 4.396], [0.18, 10.482, 7.619], [9.363, 1.515, 2.809], [8.55, 1.091, 9.473], [8.127, 3.892, 10.007], [3.568, 10.658, 5.806], [1.03, 9.656, 9.824], [0.388, 7.178, 8.108], [11.037, 5.595, 5.57], [1.326, 3.111, 5.531], [7.04, 1.396, 0.423], [3.958, 4.587, 3.32], [9.649, 9.849, 4.172], [5.371, 8.214, 8.844], [8.726, 6.362, 1.557]], "Ta": [[8.0, 10.849, 10.957], [10.65, 10.36, 5.799], [6.591, 5.422, 5.936], [10.961, 3.781, 4.561], [5.162, 2.541, 7.58], [7.598, 1.711, 2.298]]}}, "run_times": ["melt and quench on the learned potential PET-MAD-S 1.6 (with VASP's single points, to correct its pressure), 6 runs (96 to 102 atoms): 6,285 to 9,262 s each on 4 vCPUs (AMD EPYC).", "r²SCAN+rVV10 relaxation in VASP, 6 runs (96 to 102 atoms): 331 to 1,848 s each on 16 vCPUs (AMD EPYC, Intel Xeon).", "r²SCAN response to a field in VASP, 4 runs (96 to 102 atoms): 1,031 to 2,199 s each on 16 vCPUs (AMD EPYC, Intel Xeon).", "r²SCAN+rVV10 force constants in VASP, 4 runs (96 to 102 atoms): 331 to 863 s each on 16 vCPUs (AMD EPYC).", "r²SCAN+rVV10 elastic constants in VASP, 6 runs (96 to 102 atoms): 909 to 2,317 s each on 16 vCPUs (AMD EPYC, Intel Xeon).", "HSE06 levels in VASP, 4 runs (96 to 102 atoms): 159 to 430 s each on 16 vCPUs (AMD EPYC, Intel Xeon).", "r²SCAN optical spectrum in VASP, 4 runs (96 to 102 atoms): 336 to 845 s each on 16 vCPUs (AMD EPYC)."]}